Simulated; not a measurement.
{"formula": "SrCaCuF6", "space_group": "C2/c", "property": "relaxed structure and formation energy", "method": {"name": "r²SCAN+U (U = 3 eV on Cu)", "program": "dft", "known_error": "On oxides, oxysalts and halides of mono- and divalent Cu in our tests, each left out of the fit of its elements' energies, it missed measured formation enthalpies by 0.02 eV per atom on average. Its competing phases and elements may have used any of our builds. Put on one zero, their energies agreed within 0.13 meV per atom in nine of ten, but about one magnetic run in fifty ended in another state."}, "notes": ["A learned potential took the relaxation's first steps, and DFT finished it. No distortion of lower symmetry was looked for, except any that an order of spins or orbitals brings, so the crystal may be unstable against one.", "The hull is built from a list of measured and predicted phases of these elements, in the same method. Most of those were relaxed by a learned potential and then loosely by DFT, which in a few left the potential's cell as it was.", "The energies of the metals with a U, and of O₂, F₂ and Cl₂, each have a shift that is fitted to measured formation enthalpies.", "A label such as F1 counts that element's sites, in the structure's order.", "The formation energy is relative to fcc Sr (ferromagnetic in r²SCAN, unlike the real metal; the moments lower that metal by about 8 meV per Sr atom), fcc Ca, Cu's fitted energy and F₂'s fitted energy.", "Our list of phases has no other structure of this formula, so none was compared.", "In our tests on five chlorides and bromides, the gap in r²SCAN with a U was up to 1.5 eV too narrow. We have tested no fluoride, whose gap may be several eV too narrow.", "r²SCAN+U can choose the wrong magnetic order, or give one to a crystal that really has none.", "With a U, an order of the d orbitals can distort a crystal far more than it really does."], "caution": "Some of these results are doubtful; see the notes after them.", "values": {"formation_energy_eV_per_atom": -3.381, "energy_above_hull_meV_per_atom": 96, "band_gap_eV": 2.85, "gap_is_direct": true, "least_direct_gap_eV": 2.85, "density_g_per_cm3": 3.65, "volume_Å3_per_atom": 15.42, "magnetic_order": "ferromagnetic", "kind_of_order_is_decided_in_this_method": false, "net_moment_μB_per_formula_unit": 1.0, "dimensions_of_bonding": 3, "is_polar": false, "nearest_neighbours_Å": {"Cu–F": 1.91, "Ca–F": 2.22, "Sr–F": 2.42}, "neighbours": {"Sr": "6 F (2 at 2.42, 2 at 2.43 and 2 at 2.48 Å) [SrF₆ octahedron]", "Ca": "6 F (2 at 2.22, 2 at 2.23 and 2 at 2.29 Å) [CaF₆ octahedron, angles 76 to 97°]", "Cu": "6 F (2 at 1.91 and 4 at 2.10 Å) [CuF₆ octahedron, uneven bonds, angles 86 to 93°]", "F1": "1 Cu at 2.10 Å, 1 Ca at 2.23 Å and 1 Sr at 2.43 Å", "F2": "1 Cu at 2.10 Å, 1 Ca at 2.22 Å and 1 Sr at 2.42 Å", "F3": "1 Cu at 1.91 Å, 1 Ca at 2.29 Å and 1 Sr at 2.48 Å"}, "shortest_distances_of_other_pairs_Å": {"Ca–Cu": 3.22}, "lowest_mixture_of_other_formulas": [{"formula": "CaCuF4", "space_group": "I4/mcm", "share_of_atoms": 0.667, "formation_energy_eV_per_atom": -3.088, "structure_is_from": "the Materials Project"}, {"formula": "SrF2", "space_group": "Fm-3m", "share_of_atoms": 0.333, "formation_energy_eV_per_atom": -4.254, "structure_is_from": "the Materials Project"}], "energy_above_that_mixture_meV_per_atom": 96}, "structure": {"cell": {"a": 5.478, "b": 9.878, "c": 10.265, "beta": 91.49}, "sites": [["Sr", "4a", 0, 0, 0], ["Ca", "4e", 0, 0.3345, 0.25], ["Cu", "4e", 0, 0.6633, 0.25], ["F", "8f", 0.1464, 0.4925, 0.6371], ["F", "8f", 0.1518, 0.1845, 0.6349], ["F", "8f", 0.2055, 0.1659, 0.1468]], "relaxed_in": "r²SCAN+U (U = 3 eV on Cu)", "before_relaxation": {"source": "a calculated one from the Alexandria database", "space_group": "P-31c", "cell": {"a": 5.649, "c": 10.374}, "sites": [["Sr", "2b", 0, 0, 0], ["Ca", "2c", "1/3", "2/3", 0.25], ["Cu", "2d", "2/3", "1/3", 0.25], ["F", "12i", 0.0277, 0.3663, 0.639]]}}, "notes_on_the_results": {"notes": ["The lowest orders that were compared lie within 1 meV per magnetic atom of each other, so in this method the crystal would order only below about 10 K, if at all, unless other pairs of spins couple more strongly.", "The crystal's relaxation began in space group P-31c with 18 atoms in the primitive cell, and didn't keep that symmetry.", "Through its 6 F, Sr shares corners with 6 Ca and 6 Cu. Through its 6 F, Ca shares edges with 3 Cu, and corners with 6 Sr. Through its 6 F, Cu shares edges with 3 Ca, and corners with 6 Sr.", "The magnetic order is undecided, since the lowest states are too close to rank with confidence.", "The gap depends on the order: in r²SCAN+U and on the same k-points, another state, with opposed spins and no net moment, has a gap that is 0.09 eV wider.", "Occupations of the d shells' natural orbitals, out of 1 for each spin, with U = 3 eV on Cu: Cu, majority 1.00 × 3, 0.99 × 2 and minority 1.00 × 4, 0.18.", "The electrons with a U may settle in several states, and this is the lowest that a search found in this cell. The orbitals with a U have less symmetry than the starting structure, and the atoms were free to follow.", "The band gap is direct, at Γ. Both edges of the gap belong to the minority spin. The conduction bands are as low at the zone-boundary point k = (0.5, 0.5, 0), to within 0.01 eV. Here k is in the reciprocal axes of the conventional cell."]}, "run_times": {"relaxation_and_ground_state": ["The learned potential PET-MAD, first guess at the structure, which DFT may not use (18 atoms): 11 s on 4 vCPUs (AMD EPYC).", "r²SCAN+U single point (18 atoms, 48 k-points, spin-polarised): 31 s on 4 vCPUs (AMD EPYC).", "r²SCAN+U search for the lowest filling of the orbitals, 3 runs (18 atoms, 12 k-points, spin-polarised, light settings): 17 s to 2.3 min each on 4 vCPUs (AMD EPYC), summing to 4.5 min.", "r²SCAN+U single point, 16 runs (18 atoms): from 9 s (40 k-points, light settings) to 41 s (48 k-points, spin-polarised) on 4 vCPUs (AMD EPYC), summing to 5.9 min.", "r²SCAN+U single point, 8 runs (36 atoms, spin-polarised, light settings): from 12 s (20 k-points) to 20 s (24 k-points) on 16 vCPUs (AMD EPYC), summing to 2.1 min.", "r²SCAN+U relaxation, 5 runs (18 atoms, spin-polarised): from 18 s (32 k-points, 8 steps) to 39 s (144 k-points, 2 steps) on 16 vCPUs (AMD EPYC), summing to 2.0 min.", "r²SCAN+U single point with band energies, 2 runs (18 atoms, 144 k-points, spin-polarised): 26 s (bands at 27 k-points) and 28 s (bands at 75 k-points) on 16 vCPUs (AMD EPYC).", "Together these used 2.1 vCPU-hours."]}}